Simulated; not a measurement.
{"formula": "RbYbF3", "space_group": "Pm-3m", "property": "magnetic ordering temperature, exchange couplings and magnons", "method": {"name": "r²SCAN linear response, with a classical Monte Carlo", "program": "The DFT code and UppASD 6.0.2", "known_error": "Our tests had too few crystals with such spins to give its error, but a weak ferromagnet's temperature can be over ten times too high."}, "notes": ["These values belong to the calculated collinear order, which may well not be the real one, and another order would have others.", "The spins are turned slightly, with all the electrons free to relax, and the energy is mapped on E = −Σ J e·e over pairs of unit vectors, so a positive J favours parallel spins.", "The response is on a k-mesh of 1,331 points, with 62 empty bands and a smearing of 0.1 eV.", "The Curie–Weiss temperature is much rougher than an ordering temperature, and can have the wrong sign where couplings compete.", "The remaining notes are on the crystal's structure and ground state.", "r²SCAN binds trivalent Yb too weakly, by about 0.6 eV for each Yb atom beyond its usual error, and divalent YbCl₂ by 0.4, in our tests against measurement.", "r²SCAN can give a metal moments that are too large, or that the real one lacks, and can choose the wrong order."], "caution": "Some of these results are doubtful; see the notes after them.", "values": {"curie_temperature_K": null}, "structure": {"cell": {"a": 4.542}, "sites": [["Rb", "1a", 0, 0, 0], ["Yb", "1b", 0.5, 0.5, 0.5], ["F", "3c", 0, 0.5, 0.5]], "relaxed_in": "r²SCAN", "starting_structure": "a calculated one from the Materials Project"}, "ground_state": {"method": "r²SCAN", "program": "dft", "energy_above_hull_meV_per_atom": 20, "magnetic_order": "ferromagnetic", "kind_of_order_is_decided_in_this_method": false}, "notes_on_the_results": {"notes": ["Because of the f moments of Yb, none of the figures below is given as a value.", "No d or f shell in it has a moment of over 0.25 μB, so the model takes the atoms with the largest moments for its spins. Such moments needn't act as rigid spins, so its temperatures may be far off.", "An oxide or a halide without a gap is often a false metal, whose couplings can be far from the real crystal's.", "In this calculation it is a metal. Its spins are Yb 0.11 μB, with what they induce around them. Spin–orbit coupling is left out, and the functional describes the f moments of Yb badly, so what follows may be far from the truth.", "The chief couplings in meV, each with the first atom's number of such neighbours: Yb–Yb +0.20 (6 at 4.54 Å), −0.01 (12 at 6.42 Å).", "All of one atom's couplings add up to: Yb +1.09 meV. The model fades them out between 7 and 14 Å, and each sum is of the faded ones, though the chief couplings are given whole.", "In the model this order is stable against every small turn, so no spiral, canting or other order lies lower.", "In a classical Monte Carlo (UppASD) it orders at 3.0 K, against 4.2 K in mean field. Moments this small change their size as they turn, which the model leaves out, so the temperatures may be wrong by a factor of two or more. The Curie–Weiss temperature is +4.2 K.", "Magnons, by UppASD's linear spin-wave theory without anisotropy: their band is 43 meV wide, and the stiffness D of ħω = Dq² is 67 meV Å². That is an exchange stiffness A of 0.03 pJ/m. The higher magnons would be broadened by the electrons' spin flips.", "The remaining notes are on the crystal's structure and ground state.", "Another structure of this formula, one built by analogy in space group Pnma, lies 5 meV per atom below the crystal.", "The magnetic order is undecided, since no order with opposed spins was tried.", "r²SCAN puts ytterbium's filled 4f states too high, which often closes a gap, and then makes its magnetic order unreliable. In that functional the crystal's electrons nearly fill whole bands, so the real one may well be a semiconductor.", "Spin–orbit coupling takes the ground state's density of states at the Fermi level from 0.66 to 0.00 per eV per atom. So large a change may come from a sharp peak, and is then unreliable.", "Its moment on Yb probably comes from its 4f states lying too high, since divalent Yb has none."]}, "run_times": {"this_property": ["r²SCAN single point (5 atoms, 256 k-points, spin-polarised, light settings): 6 s on 4 vCPUs (AMD EPYC).", "r²SCAN single point with exchange couplings (5 atoms, 11×11×11 k-mesh, spin-polarised): 1.7 min on 16 vCPUs (AMD EPYC).", "UppASD, classical Heisenberg Monte Carlo temperature scan with the model's ground state and spin waves (1 spin and 61 couplings per cell, supercells of some thousands of spins): 17 s on 16 vCPUs (Intel Xeon).", "Together these used 32 vCPU-minutes."]}}